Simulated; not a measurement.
{"formula": "Li3N", "space_group": "P6/mmm", "property": "the elastic constants, and the bulk, shear and Young's moduli", "method": {"name": "small strains, starting from the crystal as relaxed in BEEF-vdW", "program": "VASP 6.6.1", "run_in": "BEEF-vdW", "as_run": ["VASP strained the relaxed crystal, in BEEF-vdW."], "in_general": "The cell is strained slightly along each independent direction, its atoms are relaxed, and the elastic constants are read from the stresses, in the ground state's own method and magnetic order. The moduli are Hill's means for a dense polycrystal at 0 K. They say how a perfect crystal gives at first, and nothing of when it yields or breaks. Our DFT code, VASP or ABINIT gives the forces and stresses, and our own scripts fit the constants to them. Outside our DFT code they also relax the atoms, and they correct VASP's stress for its cutoff."}, "notes": ["VASP strained the relaxed crystal, in BEEF-vdW."], "caution": "Some of these results are doubtful; see the notes after them.", "values": {"bulk_modulus_in_GPa": 55, "shear_modulus_in_GPa": 34, "Young's_modulus_in_GPa": 85}, "structure": {"cell": {"a": 3.65, "c": 3.882}, "sites": [["Li", "1a", 0, 0, 0], ["Li", "2d", "1/3", "2/3", 0.5], ["N", "1b", 0, 0, 0.5]], "relaxed_in": "BEEF-vdW", "starting_structure": "a measured one from the Crystallography Open Database"}, "notes_on_the_results": {"notes": ["Elastic constants in GPa (atoms relaxed under strains of about 1%, x along a and y in the plane of a and b): C₁₁ = 123, C₁₂ = 33.7, C₁₃ = 6.8, C₃₃ = 150, C₄₄ = 17.6.", "A polycrystal, by Hill's mean: bulk modulus 54.6 GPa, shear modulus 34.2 GPa, Young's modulus 84.9 GPa, Poisson's ratio 0.24. The crystal is so anisotropic that the mean is only a rough guide, since Reuss's and Voigt's bounds put the shear modulus between 29.1 and 39.3 GPa."]}, "run_times": {"this_calculation": ["The learned potential PET-OMat, finite-difference Hessian to precondition DFT's relaxation, 4 runs (4 atoms): 1 to 11 s each on 4 vCPUs (AMD EPYC), summing to 24 s.", "VASP, BEEF-vdW relaxation in a fixed cell for the elastic constants, 4 runs (4 atoms, 8×8×8 k-mesh): from 16 s (1 step) to 62 s (4 steps) on 16 vCPUs, summing to 2.7 min.", "Together these used 44 vCPU-minutes."]}}